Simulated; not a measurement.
{"formula": "La4Sb3", "space_group": "I-43d", "property": "Mössbauer parameters", "of": {"nucleus": "121Sb"}, "method": {"name": "r²SCAN+rVV10", "program": "dft", "known_error": "In our tests its isomer shifts missed 16 measured ones by 0.5 mm/s on average, and its quadrupole couplings missed 83 measured ones of various elements, three of them Sb's, by 10% in the median."}, "notes": ["The parameters are for atoms at rest. Velocities are for the γ ray of 37.13 keV. The coupling is eQVzz, for the ground level's tabulated quadrupole moment Q of −543 mb (Stone, IAEA, INDC(NDS)-0833, 2021).", "The isomer shift is against InSb, from the density at the nucleus by a straight line that is fitted to the measured shifts of 16 sites. In our tests that line put InSb itself at +0.47 mm/s, and not at zero. How well it ranks similar crystals hasn't been tested.", "Spin–orbit coupling is left out, which can move the gradients at and beside Sb. In our tests it moved some heavy elements' by next to nothing, and Bi's in Bi₂Se₃ by over half."], "structure": {"cell": {"a": 9.675}, "sites": [["La", "16c", 0.0708, 0.0708, 0.0708], ["Sb", "12a", 0.375, 0, 0.25]], "relaxed_in": "r²SCAN+rVV10", "starting_structure": "a measured one from the Crystallography Open Database"}, "values": {"sites": {"Sb": {"isomer_shift_mm_per_s": 1.28, "quadrupole_coupling_mm_per_s": -2.92, "Vzz_1e21_V_per_m2": 6.67, "asymmetry": 0, "Vzz_axis": "along ⟨100⟩"}}}, "ground_state": {"method": "r²SCAN+rVV10", "program": "dft", "energy_above_hull_meV_per_atom": 0, "magnetic_order": "none"}, "notes_on_the_results": {"notes": ["By Löwdin's projections, Sb's valence shell holds 1.51 s and 3.78 p electrons, of which the p orbital along the axis of Vzz holds 1.26 electrons, and the two across it 1.26 each on average. These counts move charge from anions to cations, so they compare only between sites with like neighbours, and to about 0.03 electron. In our tests an imbalance of under 0.2 electron followed the gradient poorly. In a few test crystals an s electron was worth about −19 mm/s of shift, and a p electron +1."]}, "run_times": {"this_property": ["r²SCAN+rVV10 single point with electric field gradients (14 atoms, 8×8×8 k-mesh): 21 s on 16 vCPUs (Intel Xeon).", "r²SCAN+rVV10 single point with electric field gradients (14 atoms, 6×6×6 k-mesh): 23 s on 4 vCPUs (AMD EPYC).", "r²SCAN+rVV10 single point (14 atoms, 6×6×6 k-mesh): 43 s on 4 vCPUs (Intel Xeon).", "Together these used 10 vCPU-minutes."]}}